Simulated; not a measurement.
{"formula": "Pb2O3", "space_group": "P2_1/c", "property": "large polarons", "method": {"name": "r²SCAN, by Fröhlich's model and Feynman's solution of it, from the band masses, the Born charges and the vibrations at Γ", "program": "dft", "known_error": "In our tests on six simple semiconductors and halides, the electrons' coupling lay within 20% of the value that follows from measurements in five (listed by Devreese, arXiv:cond-mat/0004497) and was half of it in CuCl (whose measured phonon we took from memory), and holes, edges of d or f bands and compounds of Pb, Bi or Po weren't tested."}, "notes": ["Spin–orbit coupling is left out. Where the edge is made of the p, d or f levels of Pb, it can change a mass severalfold, and the other values change with the mass.", "Masses are in electron masses, at the polar phonons' energy from each band edge, and α is the Fröhlich coupling. The model leaves out short-range forces, which can trap a carrier whatever its α.", "Here k is in the reciprocal vectors of the cell that is given.", "The remaining notes are on the crystal's structure and ground state.", "The gap in r²SCAN is typically 20 to 30% too narrow, by our tests."], "caution": "Some of these results are doubtful; see the notes after them.", "structure": {"cell": {"a": 7.603, "b": 5.672, "c": 7.878, "beta": 113.01}, "sites": [["Pb", "4e", 0.0872, 0.2457, 0.1165], ["Pb", "4e", 0.3876, 0.7421, 0.8498], ["O", "4e", 0.063, 0.0695, 0.3584], ["O", "4e", 0.1906, 0.5899, 0.5511], ["O", "4e", 0.3677, 0.1271, 0.762]], "relaxed_in": "r²SCAN", "starting_structure": "a calculated one from the Materials Project"}, "values": {"electron_frohlich_coupling": 2.87, "electron_polaron_binding_meV": 134, "electron_polaron_mass_m_e": 3.6, "hole_frohlich_coupling": 3.15, "hole_polaron_binding_meV": 146, "hole_polaron_mass_m_e": 4.4, "mean_longitudinal_polar_phonon_meV": 44}, "ground_state": {"method": "r²SCAN", "program": "dft", "energy_above_hull_meV_per_atom": 9, "magnetic_order": "none"}, "notes_on_the_results": {"notes": ["ε∞ is 6.52 and ε₀ is 26.0, and 1/ε∞ − 1/ε₀, as a mean over directions, is 0.114. The longitudinal polar modes that screen most lie between 14 and 67 meV. One mean stands for them only roughly.", "Electrons, at the zone-boundary point k = (0.5, 0, 0): the conductivity mass is 1.5, and α uses ⟨√m⟩² = 2.0. Summed over the polar modes, α is 2.87, and with a mean phonon of 45 meV the length √(ħ/2mω) is 6.6 Å. The polaron is bound by 134 meV, and its mass is 3.6. With the band's anisotropy, the coupling is taken to add to the polaron's mass as α = 3.85 would in a round band. By direction and band, the masses run from about 0.66 to 7.0 or more, so one mass stands for them only roughly.", "Holes, at a point near k = (0.06, 0.19, −0.06): the conductivity mass is 2.1, and α uses ⟨√m⟩² = 2.3. Summed over the polar modes, α is 3.15, and with a mean phonon of 44 meV the length √(ħ/2mω) is 6.2 Å. The polaron is bound by 146 meV, and its mass is 4.4. By direction and band, the masses run from about 1.2 to 4.0 or more, so one mass stands for them only roughly. Another valley, 0.12 eV further from the gap, is left out.", "With so narrow a calculated gap, ε∞ and a light band's mass can be far off, and the polarons' values with them.", "The remaining notes are on the crystal's structure and ground state.", "Learned potentials relaxed some other structures of this formula and put them higher, and DFT didn't calculate them, so one may still be lower."]}, "run_times": {"this_property": ["r²SCAN DFPT Γ-point phonons, permittivity and Born charges with their ground state (20 atoms, 60 k-points, 480-point k-mesh for the field's response in a reduced basis): 35 min on 16 vCPUs (AMD EPYC).", "r²SCAN single point with band energies, 2 runs (20 atoms, 36 k-points): 27 s (bands at 105 k-points) and 72 s (bands at 393 k-points) on 16 vCPUs.", "r²SCAN single point with band energies, 3 runs (20 atoms, 36 k-points): from 8 s (bands at 1 k-point) to 10 s (bands at 10 k-points) on 4 vCPUs (AMD EPYC), summing to 28 s.", "Together these used 9.8 vCPU-hours."]}}